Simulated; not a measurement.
{"formula": "Ba2SrCu3F14", "space_group": "C2/c", "property": "vacancy", "of": {"defect": "Sr vacancy", "charge": 0}, "method": {"name": "r²SCAN supercell, relaxed in a fixed cell", "program": "dft", "known_error": "In 25 pure metals the vacancy's energy was 0.3 eV from the measured one on average and up to 1.1 eV off, and five vacancies other than O's in compounds with a gap were 0.2 to 1.1 eV too low; no alloy or metallic compound was checked, and of magnetic compounds only two oxides, whose O vacancies were 0.3 and 0.9 eV too high."}, "notes": ["It is in an antiferromagnetic supercell of 160 atoms that repeats every 10.7 Å.", "In the compound the chemical potential of Sr is at most its element's, and wherever it is lower, the vacancy costs less by as much.", "Only the neutral defect was calculated, though in a crystal with a gap a charged one may cost less.", "The remaining notes are on the crystal's structure and ground state.", "r²SCAN can choose the wrong magnetic order, or give one to a crystal that really has none."], "caution": "Some of these results are doubtful; see the notes after them.", "structure": {"cell": {"a": 13.675, "b": 5.336, "c": 14.894, "beta": 92.94}, "sites": [["Ba", "8f", 0.1956, 0.4558, 0.1152], ["Sr", "4e", 0, 0.9269, 0.25], ["Cu", "4a", 0, 0, 0], ["Cu", "8f", 0.1189, 0.4815, 0.3784], ["F", "8f", 0.0118, 0.469, 0.6612], ["F", "8f", 0.067, 0.0473, 0.1108], ["F", "8f", 0.0789, 0.2961, 0.4804], ["F", "8f", 0.1121, 0.2167, 0.9476], ["F", "8f", 0.1381, 0.1935, 0.3056], ["F", "8f", 0.164, 0.317, 0.7819], ["F", "8f", 0.2468, 0.4533, 0.4286]], "relaxed_in": "r²SCAN", "starting_structure": "a guess, made by putting other elements into another crystal's structure, and relaxing or resizing it with learned potentials"}, "values": {"formation_energy_with_its_atom_put_in_its_element_eV": 11.77, "the_same_with_no_atom_moved_eV": 12.91, "element_as": "fcc Sr (space group Fm-3m, ferromagnetic in r²SCAN, unlike the real metal; the moments lower that metal by about 8 meV per Sr atom)", "change_of_net_moment_muB": null}, "ground_state": {"method": "r²SCAN", "program": "dft", "energy_above_hull_meV_per_atom": 0, "magnetic_order": "antiferromagnetic"}, "notes_on_the_results": {"notes": ["Relaxing moves the nearest atoms: 8 F by between 0.02 Å inwards and 0.22 Å outwards.", "It has a net moment of 0.23 μB. This cell's electrons don't divide between the spins in whole numbers, as a lone defect's would, so its moment is unsure. The crystal's gap in r²SCAN is 0.49 eV, and the vacancy leaves 2.0 holes in the valence band or near it. Electrons or holes crowd the band of so small a cell, and an estimate of that, 0.13 eV, has been taken off the energy. Even so, the vacancy's energy can lie 0.5 eV from a lone one's.", "Many real oxides, nitrides and halides trap a hole on one or two anions beside a cation's vacancy, and a functional without exact exchange tends to spread it. So such a vacancy's empty levels may lie much deeper in the gap, and nothing here shows that it is a shallow acceptor.", "A learned potential (PET-OMat) gave DFT its first guess, and found no other low minimum by pushing the atoms around this vacancy. Four further starting structures for DFT had a new bond between two of the vacancy's anions. Those gave no clearly lower form.", "The remaining notes are on the crystal's structure and ground state.", "The crystal's relaxation moved far from the starting structure.", "Without a U, the gap in r²SCAN of a compound with moments on an open d shell can be several times too narrow."]}, "run_times": {"this_property": ["Choice of a supercell: 1 s on 16 vCPUs (Intel Xeon).", "The learned potential PET-OMat, relaxations of a supercell with a vacancy (159 atoms, 1 defect position): 2.1 min on 16 vCPUs (AMD EPYC).", "r²SCAN relaxation in a fixed cell, 6 runs (8 k-points, spin-polarised): from 5.3 min (159 atoms, 5 steps) to 11 min (159 atoms, 8 steps) on 16 vCPUs (AMD EPYC), summing to 49 min.", "r²SCAN single point, 9 runs (spin-polarised): from 61 s (80 atoms, 16 k-points) to 12 min (159 atoms, 24 k-points) on 16 vCPUs (AMD EPYC), summing to 41 min.", "Together these used 25 vCPU-hours.", "Its runs, timed or not, include those on the perfect crystal, but not any shared ones behind its element's energy."]}}